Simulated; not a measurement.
{"formula": "Cs2TlHg2F7", "space_group": "I4/mmm", "property": "band gap", "method": {"name": "HSE06, without phonons or spin–orbit coupling, but for the values that name the coupling", "program": "dft", "known_error": "In our tests on 150 semiconductors to which it gave 1 to 4 eV, HSE06 missed the measured gap by 0.3 eV on average, and was up to about 1 eV too narrow in ionic ones."}, "notes": ["The change that spin–orbit coupling makes to the gap is from HSE06 made self-consistent with it.", "In our tests on five halides of Tl or Pb, HSE06's gap with the coupling was 0.4 to 1.0 eV narrower than the measured one.", "Coordinates of k are in the reciprocal axes of the conventional cell."], "structure": {"cell": {"a": 4.59, "c": 23.405}, "sites": [["Cs", "4e", 0, 0, 0.182], ["Tl", "2a", 0, 0, 0], ["Hg", "4e", 0, 0, 0.404], ["F", "2b", 0, 0, 0.5], ["F", "4e", 0, 0, 0.3077], ["F", "8g", 0, 0.5, 0.091]], "relaxed_in": "r²SCAN", "starting_structure": "a calculated one from the Alexandria database"}, "values": {"band_gap_eV": 3.57, "gap_type": "indirect", "valence_top_at": "zone-boundary point k = (0.5, 0.5, 0)", "conduction_bottom_at": "Γ", "least_direct_gap_eV": 4.76, "least_direct_gap_at": "zone-boundary point k = (0.5, 0, 0.5)", "band_gap_with_spin_orbit_eV": 3.46, "least_direct_gap_with_spin_orbit_eV": 4.57}, "ground_state": {"method": "r²SCAN", "program": "dft", "energy_above_hull_meV_per_atom": 55, "band_gap_eV": 2.34, "band_gap_with_spin_orbit_eV": 2.22, "magnetic_order": "none"}, "run_times": {"this_property": ["HSE06 single point with band energies, 2 runs (12 atoms): 7 s (25 k-points, bands at 3 k-points) and 26 s (49 k-points, bands at 6 k-points) on 16 vCPUs.", "HSE06+SOC single point with band energies (12 atoms, 25 k-points, bands at 3 k-points): 50 s on 16 vCPUs (AMD EPYC).", "Together these used 22 vCPU-minutes."]}}